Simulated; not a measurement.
{"formula": "Ca2Au7Ge2", "space_group": "C2/m", "property": "orbital make-up of the electronic states", "method": {"name": "r²SCAN, with Löwdin's projections of the states", "program": "our DFT code", "known_error": "In our tests on 61 crystals, our DFT code and VASP agreed within 0.05 eV on a centre and 1 point on a share nine times in ten, but another choice of orbitals often changes a share by 10 to 60% of itself, and typically moves a centre by 0.1 eV, or by 0.3 for an early metal's d and 0.7 for a metal's p."}, "notes": ["Our DFT code projects the states on free atoms' orbitals, made orthogonal by Löwdin's method, and our own script averages over energy, so counts and shares are approximate.", "A shell's centre is the mean energy of the middle 80% of its filled states, over all its element's atoms, and its marks are the means around their 10% and 90% points. Its count includes its share of the bonds, so a formally empty shell has one too.", "Energies are from the Fermi level, and states are counted down to −12 eV, or −17 for Ge 4s and Ge 4p. A shell may have gaps between its marks, so its centre is a mean and needn't be a level. Weight in a distant band can pull a mark far out, and the centre too.", "Densities of states are of both spins, and are converged to about 5%, except beside narrow peaks and in dips. Those at the Fermi level are averaged over about 0.1 eV, so beside a steep edge they take in its tail.", "The rest of the states lies in shells that aren't named, such as most elements' outer s, or in no orbital, as between the atoms. Most metals' empty p shells aren't projected on, so their neighbours' counts and shares take in part of that weight.", "The empty d shell of Ca is projected on for the shares, and not for the counts.", "The d shell of Ca is wide enough to take in part of the neighbours' states, so its weight at the Fermi level can be too high.", "These states are calculated without spin–orbit coupling, which would split Au 5d."], "structure": {"cell": {"a": 10.455, "b": 9.16, "c": 5.38, "beta": 117.83}, "sites": [["Ca", "4g", 0, 0.237, 0], ["Au", "2c", 0, 0, 0.5], ["Au", "4i", 0.2992, 0, -0.0101], ["Au", "8j", 0.1581, 0.2659, 0.6453], ["Ge", "4i", 0.2481, 0, 0.4746]], "relaxed_in": "r²SCAN", "starting_structure": "a calculated one from the Alexandria database"}, "values": {"filled_shells": {"Au 5d": {"electrons_per_atom": 9.7, "centre_eV": -4.68, "lower_mark_eV": -6.2, "upper_mark_eV": -3.1}, "Ge 4s": {"electrons_per_atom": 1.7, "centre_eV": -8.74, "lower_mark_eV": -10.7, "upper_mark_eV": -2.1}, "Ge 4p": {"electrons_per_atom": 3.2, "centre_eV": -3.6, "lower_mark_eV": -7.0, "upper_mark_eV": -0.5}}, "states_at_the_fermi_level_per_eV_per_atom": 0.36, "mean_states_per_eV_per_atom_in_ranges_from_the_fermi_level": {"−1.5 to 0 eV": 0.36, "−0.3 to 0 eV": 0.34, "0 to 0.3 eV": 0.38, "0 to 1.5 eV": 0.33}, "shares_at_the_fermi_level_percent": {"Ge 4p": 28, "Ca 3d": 16, "Au 5d": 15, "Ge 4s": 4, "the rest": 37}, "states_at_the_fermi_level_per_eV_per_atom_of_its_element": {"Ca 3d": 0.31, "Au 5d": 0.085, "Ge 4s": 0.081, "Ge 4p": 0.56}}, "ground_state": {"method": "r²SCAN", "program": "our DFT code", "energy_above_hull_meV_per_atom": 93, "magnetic_order": "none"}, "notes_on_the_results": {"notes": ["Within 1.5 eV of the Fermi level the density of states, per eV and atom and averaged over about 0.1 eV, is highest (0.43) at −0.85 eV. Within 1.5 eV of the Fermi level it is lowest (0.27) at +0.85 eV."]}, "run_times": {"this_property": ["Our DFT code, r²SCAN single point with density of states, 2 runs (11 atoms, 288 k-points, 1,400-point k-mesh for the density of states): 77 s to 3.0 min each on 16 vCPUs (Intel Xeon).", "Of these, the runs added for the analysis of the shells (methods run: r²SCAN) used 21 vCPU-minutes.", "Of these, the runs added for the analysis of the Fermi level (methods run: r²SCAN) used 47 vCPU-minutes.", "A calculation may also rest on runs that weren't added for it."]}}